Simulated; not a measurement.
{"formula": "Ho2NiAs2", "space_group": "P6_3/mmc", "property": "Bader charges", "method": {"name": "r²SCAN, with Bader's analysis of the density", "program": "our DFT code", "known_error": "In our tests on ten compounds of lanthanides with 4f in the core, our DFT code's charge on the lanthanide was 0.03 to 0.08 e higher than VASP's, and no other element's differed by more."}, "notes": ["Sites are numbered by element in the order of the structure's list, and are given only where an element's atoms differ by 0.05 e or more.", "A Bader charge is not an oxidation state: in a salt it's usually smaller, and in an alloy it also counts how the atoms share the space.", "Our own script averages the atoms' charges, and gives any maximum of the density on a bond between two like atoms of a non-metal or metalloid to those atoms.", "Electrons between the atoms, as in an electride, count as an atom's unless the density has a maximum there.", "The remaining notes are on the crystal's structure and ground state.", "Ho is calculated as trivalent, with its 4f electrons held in the core, so their moment and levels are left out. Its PAW file is pslibrary's, regenerated with an added f projector that was set by agreement with VASP."], "structure": {"cell": {"a": 4.06, "c": 14.126}, "sites": [["Ho", "4f", "1/3", "2/3", 0.6175], ["Ni", "2b", 0, 0, 0.25], ["As", "2a", 0, 0, 0], ["As", "2c", "1/3", "2/3", 0.25]], "relaxed_in": "r²SCAN", "starting_structure": "a calculated one from the Materials Project"}, "values": {"mean_charges_e": {"Ho": 1.7, "Ni": -0.44, "As": -1.48}, "charges_of_unlike_sites_e": {"As1": -1.74, "As2": -1.22}, "mean_basin_volumes_Å3": {"Ho": 16.0, "Ni": 15.0, "As": 27.0}}, "ground_state": {"method": "r²SCAN", "program": "our DFT code", "energy_above_hull_meV_per_atom": 27, "magnetic_order_without_4f_moments": "none"}, "run_times": {"this_property": ["Our DFT code, r²SCAN single point with Bader charges (10 atoms, 576 k-points): 31 s on 4 vCPUs (AMD EPYC)."]}}